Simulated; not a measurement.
{"formula": "AgTaS3", "space_group": "Cmcm", "property": "pair of antisites", "of": {"defect": "Ag and Ta on each other's sites", "charge": 0}, "method": {"name": "r²SCAN supercell, relaxed in a fixed cell", "program": "dft", "known_error": "It wasn't checked against measurement; in our tests larger cells changed it by up to 0.52 eV, and may change it by more where the two atoms aren't neighbours or leave their sites."}, "notes": ["Two nearby atoms of unlike elements, from among Ag and Ta, were exchanged in a supercell of 60 atoms that repeats every 10.2 Å, and all atoms were relaxed in the fixed cell.", "The values leave out spin–orbit coupling.", "The remaining notes are on the crystal's structure and ground state.", "A real form can lie above another if it is made at high pressure or temperature. DFT can also misrank two forms, as r²SCAN puts rutile above anatase, and hcp Co above bcc.", "r²SCAN puts Cu's and Ag's filled d levels too high, so such a compound's gap is typically 0.6 to 1.1 eV too narrow, and can close."], "caution": "The crystal's structure or ground state is in some doubt; see the notes after the results.", "structure": {"cell": {"a": 3.387, "b": 14.139, "c": 7.781}, "sites": [["Ag", "4a", 0, 0, 0], ["Ta", "4c", 0, 0.2627, 0.25], ["S", "4c", 0, 0.8962, 0.25], ["S", "8f", 0, 0.3266, 0.5707]], "relaxed_in": "r²SCAN", "starting_structure": "a measured one from the Crystallography Open Database"}, "values": {"energy_to_exchange_two_nearby_atoms_eV": 5.18}, "ground_state": {"method": "r²SCAN", "program": "dft", "energy_above_hull_meV_per_atom": 11, "magnetic_order": "none"}, "notes_on_the_results": {"notes": ["The cheapest pair is Ag–Ta (4.19 Å), whose exchange takes 5.18 eV.", "The mean distance to the atoms that were nearest to each site goes from 2.44 to 2.46 Å with Ta on Ag's site (2 S) and from 2.56 to 2.80 Å with Ag on Ta's site (8 S, which end at 2.58 to 3.20 Å). Those atoms are each site's nearest before the swap, and needn't be so afterwards. The distances that shorten by 0.4 Å or more, to under 3.6 Å, are 2 S–Ta from 3.03 to 2.24 Å, 3 Ag–Ag from 3.39 to 2.92 Å, 1 Ag–S from 3.03 to 2.52 Å, 1 Ag–S from 4.17 to 2.81 Å and 2 Ag–S from 4.17 to 3.56 Å. In all, 2 Ag and 2 S move by 0.7 to 1.3 Å.", "A learned potential (PET-OMat) gave DFT its first guesses. It also pushed the atoms around this pair to look for other minima, and the lowest that it reached in that way led DFT to the form that counts. Also relaxed: Ag–Ta (4.23 Å) from its first guess, 0.03 eV higher; Ag–Ta (4.19 Å) from its first guess, 0.03 eV higher; Ag–Ta (4.23 Å) from a pushed guess, 0.67 eV higher. Part of that comparison is only on the relaxation's coarser k-points.", "The remaining notes are on the crystal's structure and ground state.", "The crystal lies 11 meV per atom above another structure of this formula, one from our own calculations in space group P-1."]}, "run_times": {"this_property": ["The learned potential PET-OMat, relaxations of a supercell with an antisite pair (60 atoms, 2 defect positions): 1.7 min on 16 vCPUs (AMD EPYC).", "r²SCAN relaxation in a fixed cell, 6 runs (60 atoms, 3×3×3 k-mesh): from 2.1 min (7 steps) to 6.2 min (spin-polarised, 6 steps) on 16 vCPUs (Intel Xeon), summing to 22 min.", "r²SCAN single point, 11 runs: from 46 s (10 atoms, 864 k-points) to 8.5 min (60 atoms, 144 k-points) on 16 vCPUs (Intel Xeon), summing to 39 min.", "r²SCAN single point (10 atoms, 162 k-points): 15 s on 4 vCPUs (Intel Xeon).", "Together these used 17 vCPU-hours.", "Its runs, timed or not, include those on the perfect crystal."]}}